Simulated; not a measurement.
{"material": "La₀.₅Bi₀.₅LuO₃/BaSnO₃ on LaScO₃(001)", "family": "junctions of perovskite oxides", "design": {"substrate": "LaScO3", "face": "001", "first": "La0.5Bi0.5LuO3", "second": "BaSnO3"}, "junction": "La₀.₅Bi₀.₅LuO₃/BaSnO₃ on LaScO₃(001)", "structure": "perovskite", "substrate": "LaScO₃", "face": "(001)", "method": {"program": "dft", "version": "0.2.0 for most permittivities and relaxations of superlattices", "settings": "PAW at 520 eV. Each layer is relaxed in r²SCAN as a strained bulk crystal. Its band edges are those of a dielectric-dependent hybrid, which is PBE0 with its share of exact exchange set once to the inverse of the layer's electronic permittivity in r²SCAN. r²SCAN adds the shifts from a finer k-mesh and from spin–orbit coupling. The potentials at the atoms of an r²SCAN superlattice line up the two layers, whose middles are held while the interfaces relax, and the barriers are the mean of its two interfaces'."}, "check_against_measurements": {"summary": "The barrier for holes was compared with five measured junctions (Schafranek et al., 2011; Treske et al., 2015; Baniecki et al., 2017; Kim et al., 2019; Hoffmann et al., 2026), which are too few for a verdict. Two of the five are photoemission values that their authors think 0.3 and 0.4 eV too small, and two more junctions were left out since laboratories disagree. Its mean error was 0.58 eV in a value, more than the measured values' mean size of 0.34 eV, and 0.43 eV in a change between two junctions, which beats predicting no change (0.73 eV) only through one of the five. Two barriers calculated as 1.1 eV were measured as 0.16 and 0.30 eV, and one calculated as −0.54 eV as 0.15 eV. HSE06, which hadn't been chosen beforehand, did better on the same five, with 0.37 eV in a value and 0.16 eV in a change. The barrier for electrons did worse than predicting no change, with a mean error of 1.2 eV on six junctions, whose values were derived from valence offsets and gaps, or from tunnelling fits that their authors call underestimates (Kim et al., 2017 and 2019; Cho et al., 2021). Alloys and the gaps are unchecked.", "properties": {"barrier for holes": {"bar": "missed, with too few cases, an error in a change of 0.43 eV, against a bar of 0.35 and 0.73 for predicting no change, and an error in a value of 0.58 eV, against a bar of 0.17", "least_change_taken_as_resolved": "0.75 eV"}}, "failed": {"barrier for electrons": "an error in a change of 0.83 eV, against a bar of 0.13 and 0.27 for predicting no change"}}, "warnings": "An alloy is one small ordered cell, the interfaces are undoped, and the atoms don't vibrate. Whether a layer could be grown, or would relax its strain, separate or take another structure, is untested. Each bulk layer keeps a centre of inversion, so a ferroelectric is calculated unpolarised. The superlattice's free planes can polarise. In five junctions with a titanate, barring their moves in the plane changed the r²SCAN line-up by up to 0.05 eV. Relaxed in the DFT code's r²SCAN, eleven alloys' lattice constants lay from 0.1% below to 0.8% above the interpolated ones, so an alloy's strains can be out by that much. Two B cations in equal amounts are in rock-salt order, whose gap may be far from a random alloy's. The layers share an AO plane at one interface and a BO₂ plane at the other, and the barriers are the mean of the two. Those planes leave no charge even where the cations' valences differ, so any electron gas is left out.", "definitions": "The barrier for electrons is the second layer's conduction edge less the first's, and that for holes is the first's valence edge less the second's. Of the four methods, the last is the result, and the only one that the check against measurements speaks of. The substrate only sets the lattice in the plane. Strain is positive under tension, against a lattice that in an alloy is interpolated linearly between calculated ones.", "barriers_from_the_first_layer_into_the_second_eV": {"r²SCAN": {"electrons": -2.984, "holes": 1.338}, "HSE06": {"electrons": -3.074, "holes": 1.638}, "dielectric-dependent hybrid": {"electrons": -3.016, "holes": 1.785}, "that hybrid with spin–orbit coupling": {"electrons": -2.271, "holes": 1.831}}, "calculated_alignment": "staggered (type II)", "layers": [{"material": "La₀.₅Bi₀.₅LuO₃", "is_an_ordered_model_of_an_alloy": true, "strains_along_the_cell_vectors_in_the_plane_percent": [-2.81, -2.81], "principal_strains_in_the_plane_percent": [-2.81, -2.81], "strain_along_the_growth_percent": 2.92, "mean_bonds_A": {"Lu–O": 2.2}, "warning": "The spin–orbit shift of a valence edge with Lu 4f in it is r²SCAN's, and is too large. In LaLuO₃ the DFT code gives 0.21 eV in r²SCAN, and 0.04 eV in the hybrid itself.", "mean_B_O_B_angles_degrees": {"in the plane": 138.5, "across the plane": 143.1}, "electronic_permittivity_r2scan": 4.95, "share_of_exact_exchange": 0.202, "orbitals_of_the_edges_r2scan": {"valence": {"O 2p": 0.762, "Lu 4f": 0.08, "La 4f": 0.006, "Bi 6s": 0.135}, "conduction": {"O 2s": 0.071, "O 2p": 0.173, "Lu 5d": 0.173, "La 5d": 0.017, "La 4f": 0.026, "Bi 6s": 0.011, "Bi 6p": 0.518}}, "gap_eV": {"r²SCAN": 3.531, "HSE06": 4.291, "dielectric-dependent hybrid": 4.657, "that hybrid with spin–orbit coupling": 3.872}, "structure_before_relaxing_A": {"symbols": ["O", "O", "O", "O", "O", "O", "O", "O", "O", "O", "O", "O", "Lu", "Lu", "Lu", "Lu", "La", "Bi", "La", "Bi"], "cell": [[5.733, 0.0, 0.0], [0.0, 5.733, 0.0], [0.0, 0.0, 8.487116]], "positions": [[1.289925, 1.576575, -0.212164], [4.156425, 1.289925, 0.212164], [1.576575, 4.443075, -0.212164], [4.443075, 4.156425, 0.212164], [0.286669, 0.0, 2.121779], [2.579831, 2.8665, 2.121779], [1.289925, 1.576575, 4.455722], [4.156425, 1.289925, 4.031394], [1.576575, 4.443075, 4.455722], [4.443075, 4.156425, 4.031394], [-0.286669, 0.0, 6.365337], [3.153169, 2.8665, 6.365337], [0.0, 0.0, 0.0], [2.8665, 2.8665, 0.0], [0.0, 0.0, 4.243558], [2.8665, 2.8665, 4.243558], [2.8665, 0.0, 2.121779], [0.0, 2.8665, 2.121779], [2.8665, 0.0, 6.365337], [0.0, 2.8665, 6.365337]]}, "structure_after_relaxing_A": {"symbols": ["O", "O", "O", "O", "O", "O", "O", "O", "O", "O", "O", "O", "Lu", "Lu", "Lu", "Lu", "La", "Bi", "La", "Bi"], "cell": [[5.733, 0.0, 0.0], [0.0, 5.733, 0.0], [0.0, 0.0, 8.586223]], "positions": [[1.081138, 1.78517, 7.943136], [3.88677, 1.038522, 0.442774], [1.84623, 4.694478, 8.143449], [4.651862, 3.94783, 0.643086], [0.634723, 0.215593, 2.146556], [2.132998, 3.078532, 2.146556], [1.081138, 1.78517, 4.936198], [3.88677, 1.038522, 3.850337], [1.84623, 4.694478, 4.735885], [4.651862, 3.94783, 3.650025], [5.098277, -0.215593, 6.439667], [3.600002, 2.654468, 6.439667], [0.0, 0.0, -0.0], [2.8665, 2.8665, -0.0], [0.0, 0.0, 4.293111], [2.8665, 2.8665, 4.293111], [2.925871, -0.242001, 2.146556], [-0.079715, 2.676708, 2.146556], [2.807129, 0.242001, 6.439667], [0.079715, 3.056292, 6.439667]]}}, {"material": "BaSnO₃", "is_an_ordered_model_of_an_alloy": false, "strains_along_the_cell_vectors_in_the_plane_percent": [-1.87, -1.87], "principal_strains_in_the_plane_percent": [-1.87, -1.87], "strain_along_the_growth_percent": 1.25, "mean_bonds_A": {"Sn–O": 2.048}, "mean_B_O_B_angles_degrees": {"in the plane": 179.6, "across the plane": 179.9}, "electronic_permittivity_r2scan": 4.26, "share_of_exact_exchange": 0.235, "orbitals_of_the_edges_r2scan": {"valence": {"O 2p": 1.0}, "conduction": {"O 2s": 0.27, "Sn 5s": 0.679, "Ba 5s": 0.007, "Ba 6s": 0.043}}, "gap_eV": {"r²SCAN": 1.886, "HSE06": 2.855, "dielectric-dependent hybrid": 3.425, "that hybrid with spin–orbit coupling": 3.431}, "structure_before_relaxing_A": {"symbols": ["O", "O", "O", "O", "O", "O", "O", "O", "O", "O", "O", "O", "Sn", "Sn", "Sn", "Sn", "Ba", "Ba", "Ba", "Ba"], "cell": [[5.733, 0.0, 0.0], [0.0, 5.733, 0.0], [0.0, 0.0, 8.355895]], "positions": [[1.289925, 1.576575, -0.208893], [4.156425, 1.289925, 0.208893], [1.576575, 4.443075, -0.208893], [4.443075, 4.156425, 0.208893], [0.286656, 0.0, 2.088974], [2.579844, 2.8665, 2.088974], [1.289925, 1.576575, 4.386841], [4.156425, 1.289925, 3.969054], [1.576575, 4.443075, 4.386841], [4.443075, 4.156425, 3.969054], [-0.286656, 0.0, 6.266921], [3.153156, 2.8665, 6.266921], [0.0, 0.0, 0.0], [2.8665, 2.8665, 0.0], [0.0, 0.0, 4.177947], [2.8665, 2.8665, 4.177947], [2.8665, 0.0, 2.088974], [0.0, 2.8665, 2.088974], [2.8665, 0.0, 6.266921], [0.0, 2.8665, 6.266921]]}, "structure_after_relaxing_A": {"symbols": ["O", "O", "O", "O", "O", "O", "O", "O", "O", "O", "O", "O", "Sn", "Sn", "Sn", "Sn", "Ba", "Ba", "Ba", "Ba"], "cell": [[5.733, 0.0, 0.0], [0.0, 5.733, 0.0], [0.0, 0.0, 8.364863]], "positions": [[1.428089, 1.438419, 8.362634], [4.294589, 1.428081, 0.002229], [1.438411, 4.304919, 8.362634], [4.304911, 4.294581, 0.002229], [0.002703, 1.4e-05, 2.091216], [2.863797, 2.866514, 2.091216], [1.428089, 1.438419, 4.18466], [4.294589, 1.428081, 4.180202], [1.438411, 4.304919, 4.18466], [4.304911, 4.294581, 4.180202], [5.730297, -1.4e-05, 6.273647], [2.869203, 2.866486, 6.273647], [0.0, 0.0, -0.0], [2.8665, 2.8665, -0.0], [0.0, 0.0, 4.182431], [2.8665, 2.8665, 4.182431], [2.866729, 6.8e-05, 2.091216], [-0.000229, 2.866568, 2.091216], [2.866271, -6.8e-05, 6.273647], [0.000229, 2.866432, 6.273647]]}}], "superlattice": {"thicknesses_A": {"BaSnO₃": 23.0, "La₀.₅Bi₀.₅LuO₃": 27.9}, "atoms_held": [1, 3, 6, 8, 11, 14, 17, 20, 23, 26, 29, 31, 34, 36, 39, 42, 45, 48, 51, 53, 56, 59, 63, 66, 70, 73, 76, 79, 82, 85, 89, 92, 95, 98, 102, 105, 108, 111, 115, 118], "structure_before_relaxing_A": {"symbols": ["O", "O", "O", "O", "O", "O", "O", "O", "O", "O", "O", "O", "O", "O", "O", "O", "O", "O", "O", "O", "O", "O", "O", "O", "O", "O", "O", "O", "O", "O", "O", "O", "O", "Sn", "Sn", "Sn", "Sn", "Sn", "Sn", "Sn", "Sn", "Sn", "Sn", "Sn", "Ba", "Ba", "Ba", "Ba", "Ba", "Ba", "Ba", "Ba", "Ba", "Ba", "Ba", "O", "O", "O", "O", "O", "O", "O", "O", "O", "O", "O", "O", "O", "O", "O", "O", "O", "O", "O", "O", "O", "O", "O", "O", "O", "O", "O", "O", "O", "O", "O", "O", "O", "O", "O", "O", "O", "O", "O", "Lu", "Lu", "Lu", "Lu", "Lu", "Lu", "Lu", "Lu", "Lu", "Lu", "Lu", "Lu", "Lu", "La", "La", "La", "Bi", "Bi", "Bi", "La", "La", "La", "La", "Bi", "Bi", "Bi"], "cell": [[5.733, 0.0, 0.0], [0.0, 5.733, 0.0], [0.0, 0.0, 50.908598]], "positions": [[1.428089, 1.438419, 50.906369], [1.428089, 1.438419, 8.362634], [1.428089, 1.438419, 16.727497], [4.294589, 1.428081, 8.367092], [4.294589, 1.428081, 16.731955], [1.438411, 4.304919, 50.906369], [1.438411, 4.304919, 8.362634], [1.438411, 4.304919, 16.727497], [4.304911, 4.294581, 8.367092], [4.304911, 4.294581, 16.731955], [0.002703, 1.4e-05, 2.091216], [0.002703, 1.4e-05, 10.456079], [0.002703, 1.4e-05, 18.820942], [2.863797, 2.866514, 2.091216], [2.863797, 2.866514, 10.456079], [2.863797, 2.866514, 18.820942], [1.428089, 1.438419, 4.18466], [1.428089, 1.438419, 12.549523], [1.428089, 1.438419, 20.914386], [4.294589, 1.428081, 4.180202], [4.294589, 1.428081, 12.545065], [4.294589, 1.428081, 20.909928], [1.438411, 4.304919, 4.18466], [1.438411, 4.304919, 12.549523], [1.438411, 4.304919, 20.914386], [4.304911, 4.294581, 4.180202], [4.304911, 4.294581, 12.545065], [4.304911, 4.294581, 20.909928], [5.730297, 5.732986, 6.273647], [5.730297, 5.732986, 14.63851], [2.869203, 2.866486, 6.273647], [2.869203, 2.866486, 14.63851], [2.869203, 2.866486, 23.003373], [-0.0, -0.0, 0.0], [-0.0, -0.0, 8.364863], [-0.0, -0.0, 16.729726], [2.8665, 2.8665, 8.364863], [2.8665, 2.8665, 16.729726], [-0.0, -0.0, 4.182431], [-0.0, -0.0, 12.547294], [-0.0, -0.0, 20.912157], [2.8665, 2.8665, 4.182431], [2.8665, 2.8665, 12.547294], [2.8665, 2.8665, 20.912157], [2.866729, 6.8e-05, 2.091216], [2.866729, 6.8e-05, 10.456079], [2.866729, 6.8e-05, 18.820942], [5.732771, 2.866568, 2.091216], [5.732771, 2.866568, 10.456079], [5.732771, 2.866568, 18.820942], [2.866271, 5.732932, 6.273647], [2.866271, 5.732932, 14.63851], [0.000229, 2.866432, 6.273647], [0.000229, 2.866432, 14.63851], [0.000229, 2.866432, 23.003373], [1.081138, 1.78517, 24.506842], [1.081138, 1.78517, 33.093065], [1.081138, 1.78517, 41.679288], [3.88677, 1.038522, 25.592703], [3.88677, 1.038522, 34.178926], [3.88677, 1.038522, 42.765149], [3.88677, 1.038522, 0.442774], [1.84623, 4.694478, 24.707155], [1.84623, 4.694478, 33.293378], [1.84623, 4.694478, 41.879601], [4.651862, 3.94783, 25.793015], [4.651862, 3.94783, 34.379238], [4.651862, 3.94783, 42.965461], [4.651862, 3.94783, 0.643086], [0.634723, 0.215593, 27.296485], [0.634723, 0.215593, 35.882708], [0.634723, 0.215593, 44.468931], [2.132998, 3.078532, 27.296485], [2.132998, 3.078532, 35.882708], [2.132998, 3.078532, 44.468931], [1.081138, 1.78517, 30.086127], [1.081138, 1.78517, 38.67235], [1.081138, 1.78517, 47.258573], [3.88677, 1.038522, 29.000266], [3.88677, 1.038522, 37.586489], [3.88677, 1.038522, 46.172712], [1.84623, 4.694478, 29.885814], [1.84623, 4.694478, 38.472037], [1.84623, 4.694478, 47.05826], [4.651862, 3.94783, 28.799954], [4.651862, 3.94783, 37.386177], [4.651862, 3.94783, 45.9724], [5.098277, 5.517407, 23.003373], [5.098277, 5.517407, 31.589596], [5.098277, 5.517407, 40.175819], [5.098277, 5.517407, 48.762042], [3.600002, 2.654468, 31.589596], [3.600002, 2.654468, 40.175819], [3.600002, 2.654468, 48.762042], [-0.0, -0.0, 25.149929], [-0.0, -0.0, 33.736152], [-0.0, -0.0, 42.322375], [2.8665, 2.8665, 25.149929], [2.8665, 2.8665, 33.736152], [2.8665, 2.8665, 42.322375], [2.8665, 2.8665, 0.0], [-0.0, -0.0, 29.44304], [-0.0, -0.0, 38.029263], [-0.0, -0.0, 46.615486], [2.8665, 2.8665, 29.44304], [2.8665, 2.8665, 38.029263], [2.8665, 2.8665, 46.615486], [2.925871, 5.490999, 27.296485], [2.925871, 5.490999, 35.882708], [2.925871, 5.490999, 44.468931], [5.653285, 2.676708, 27.296485], [5.653285, 2.676708, 35.882708], [5.653285, 2.676708, 44.468931], [2.807129, 0.242001, 23.003373], [2.807129, 0.242001, 31.589596], [2.807129, 0.242001, 40.175819], [2.807129, 0.242001, 48.762042], [0.079715, 3.056292, 31.589596], [0.079715, 3.056292, 40.175819], [0.079715, 3.056292, 48.762042]]}, "structure_after_relaxing_A": {"symbols": ["O", "O", "O", "O", "O", "O", "O", "O", "O", "O", "O", "O", "O", "O", "O", "O", "O", "O", "O", "O", "O", "O", "O", "O", "O", "O", "O", "O", "O", "O", "O", "O", "O", "Sn", "Sn", "Sn", "Sn", "Sn", "Sn", "Sn", "Sn", "Sn", "Sn", "Sn", "Ba", "Ba", "Ba", "Ba", "Ba", "Ba", "Ba", "Ba", "Ba", "Ba", "Ba", "O", "O", "O", "O", "O", "O", "O", "O", "O", "O", "O", "O", "O", "O", "O", "O", "O", "O", "O", "O", "O", "O", "O", "O", "O", "O", "O", "O", "O", "O", "O", "O", "O", "O", "O", "O", "O", "O", "O", "Lu", "Lu", "Lu", "Lu", "Lu", "Lu", "Lu", "Lu", "Lu", "Lu", "Lu", "Lu", "Lu", "La", "La", "La", "Bi", "Bi", "Bi", "La", "La", "La", "La", "Bi", "Bi", "Bi"], "cell": [[5.733, 0.0, 0.0], [0.0, 5.733, 0.0], [0.0, 0.0, 50.908598]], "positions": [[1.075493, 1.685869, 50.455441], [1.428089, 1.438419, 8.362634], [1.380644, 1.481106, 16.722293], [4.294589, 1.428081, 8.367092], [4.254127, 1.393859, 16.761959], [1.679845, 4.67782, 50.522448], [1.438411, 4.304919, 8.362634], [1.474777, 4.347233, 16.691482], [4.304911, 4.294581, 8.367092], [4.338336, 4.256439, 16.748212], [0.130301, 0.018724, 2.056816], [0.002703, 1.4e-05, 10.456079], [0.050747, -0.038738, 18.823833], [2.75806, 2.871219, 2.131449], [2.863797, 2.866514, 10.456079], [2.787234, 2.889478, 18.822655], [1.484909, 1.365502, 4.253013], [1.428089, 1.438419, 12.549523], [1.586323, 1.25307, 21.03382], [4.343878, 1.45777, 4.151166], [4.294589, 1.428081, 12.545065], [4.429523, 1.572915, 20.747326], [1.376494, 4.238845, 4.252061], [1.438411, 4.304919, 12.549523], [1.311163, 4.188379, 21.022989], [4.267065, 4.330811, 4.142601], [4.304911, 4.294581, 12.545065], [4.093256, 4.478355, 20.931516], [5.702615, 5.727998, 6.281726], [5.730297, 5.732986, 14.63851], [2.897624, 2.863927, 6.277438], [2.869203, 2.866486, 14.63851], [3.005986, 2.647287, 22.955138], [-0.053774, 0.012443, -0.09184], [0.0, 0.0, 8.364863], [-0.000648, -0.001094, 16.726814], [2.8665, 2.8665, 8.364863], [2.856723, 2.869557, 16.726091], [0.01109, -0.011449, 4.181041], [0.0, 0.0, 12.547294], [-0.024443, 0.002889, 20.917095], [2.858396, 2.855658, 4.188769], [2.8665, 2.8665, 12.547294], [2.863667, 2.86091, 20.913645], [2.87275, -0.025894, 2.140218], [2.866729, 6.8e-05, 10.456079], [2.860176, 0.007581, 18.813376], [5.726987, 2.827208, 2.1489], [5.732771, 2.866568, 10.456079], [5.725745, 2.875232, 18.791239], [2.868414, 5.725337, 6.279663], [2.866271, 5.732932, 14.63851], [-0.000214, 2.858636, 6.280579], [0.000229, 2.866432, 14.63851], [0.001495, 2.911545, 23.010665], [0.912799, 1.912389, 25.116315], [1.081138, 1.78517, 33.093065], [1.087175, 1.787264, 41.673445], [3.827288, 0.94564, 25.277028], [3.88677, 1.038522, 34.178926], [3.908106, 1.066201, 42.792009], [3.985567, 1.05807, 0.072424], [1.862278, 4.704517, 24.616807], [1.84623, 4.694478, 33.293378], [1.852909, 4.705958, 41.883599], [4.62251, 3.940958, 25.730007], [4.651862, 3.94783, 34.379238], [4.639937, 3.969789, 42.977271], [4.721795, 3.969878, 0.056598], [0.639424, 0.155725, 27.322173], [0.634723, 0.215593, 35.882708], [0.650174, 0.223128, 44.457478], [2.171296, 3.128636, 27.320695], [2.132998, 3.078532, 35.882708], [2.113354, 3.090751, 44.452386], [1.089766, 1.777061, 30.079666], [1.081138, 1.78517, 38.67235], [1.121764, 1.755958, 47.319359], [3.860027, 1.025095, 28.983949], [3.88677, 1.038522, 37.586489], [3.898002, 1.045843, 46.202517], [1.806742, 4.659619, 29.937606], [1.84623, 4.694478, 38.472037], [1.880777, 4.729001, 47.022247], [4.597831, 4.001058, 28.746314], [4.651862, 3.94783, 37.386177], [4.653467, 3.958942, 45.988709], [5.423749, 5.772559, 22.958115], [5.088098, 5.521247, 31.598108], [5.098277, 5.517407, 40.175819], [5.204843, 5.501733, 48.743901], [3.613381, 2.651077, 31.594218], [3.600002, 2.654468, 40.175819], [3.51437, 2.704491, 48.703397], [0.06575, -0.025934, 25.214452], [0.0, 0.0, 33.736152], [0.005831, 0.009351, 42.319183], [2.810743, 2.834646, 25.186702], [2.8665, 2.8665, 33.736152], [2.860713, 2.872673, 42.318814], [2.886461, 2.899387, -0.041487], [-0.012285, -0.013931, 29.457972], [0.0, 0.0, 38.029263], [0.038979, 0.030622, 46.576951], [2.907522, 2.881345, 29.463289], [2.8665, 2.8665, 38.029263], [2.811842, 2.865567, 46.585346], [2.986928, 5.487926, 27.288408], [2.925871, 5.490999, 35.882708], [2.941582, 5.496236, 44.47803], [5.755344, 2.645143, 27.202345], [5.653285, 2.676708, 35.882708], [5.625453, 2.696407, 44.471693], [2.952398, 0.106411, 23.003486], [2.800997, 0.245481, 31.590196], [2.807129, 0.242001, 40.175819], [2.79382, 0.261451, 48.719267], [0.107029, 3.056995, 31.576493], [0.079715, 3.056292, 40.175819], [-0.053821, 3.111598, 48.87943]]}}, "run_times": ["r²SCAN relaxation of a strained layer in the DFT code, 4 runs (20 atoms): 32 to 116 s each on 16 vCPUs (AMD EPYC, Intel Xeon).", "r²SCAN bands and permittivity of a strained layer in the DFT code, 2 runs (20 atoms): 76 to 279 s each on 16 vCPUs (AMD EPYC, Intel Xeon).", "r²SCAN, HSE06, dielectric-dependent hybrid and spin–orbit levels of a strained layer in the DFT code, 2 runs (20 atoms): 136 to 246 s each on 16 vCPUs (AMD EPYC).", "r²SCAN relaxation of the superlattice (120 atoms): 487 s on 16 vCPUs (AMD EPYC)."]}